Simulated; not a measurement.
{"formula": "YIrGe", "space_group": "Pnma", "property": "electric field gradients and quadrupole couplings", "method": {"name": "r²SCAN", "program": "dft", "known_error": "These runs use's own PAW data, which differ from the ground state's."}, "notes": ["The gradients are for atoms at rest. Vzz is the tensor's principal value of largest size. A coupling is the size of eQVzz/h, for the isotope's tabulated quadrupole moment Q (Stone, IAEA, INDC(NDS)-0833, 2021).", "Spin–orbit coupling is left out, which can move the gradients at and beside Ir. In our tests it moved some heavy elements' by next to nothing, and Bi's in Bi₂Se₃ by over half."], "caution": "Some of these results are doubtful; see the notes after them.", "structure": {"cell": {"a": 6.872, "b": 4.289, "c": 7.6}, "sites": [["Y", "4c", 0.0049, 0.25, 0.1919], ["Ir", "4c", 0.1597, 0.25, 0.5648], ["Ge", "4c", 0.2936, 0.25, 0.89]], "relaxed_in": "r²SCAN", "starting_structure": "a calculated one from the Materials Project"}, "values": {"sites": {"Y": {"Vzz_1e21_V_per_m2": -3.64, "asymmetry": 0.55}, "Ir": {"Vzz_1e21_V_per_m2": 13.6, "asymmetry": 0.88, "Vzz_axis": "at 19° to its shortest bond (to Ge)", "isotope": "191Ir", "quadrupole_coupling_size_MHz": 269, "highest_NQR_line_MHz": 151}, "Ge": {"Vzz_1e21_V_per_m2": 4.44, "asymmetry": 0.54, "isotope": "73Ge", "quadrupole_coupling_size_MHz": 21.1, "highest_NQR_line_MHz": 3.43}}}, "ground_state": {"method": "r²SCAN", "program": "dft", "energy_above_hull_meV_per_atom": 0, "magnetic_order": "none"}, "notes_on_the_results": {"notes": ["By Löwdin's projections in the DFT code, Ir's d orbitals hold 8.07 electrons, and dxy + dx²−y² − (dxz + dyz)/2 − dz² is +0.08, with z along the axis of Vzz. These counts move charge from anions to cations, so they compare only between sites with like neighbours, and to about 0.03 electron. A positive imbalance makes Vzz more positive, but uneven p orbitals, which aren't counted, often outweigh it.", "The gradient at Ir is less sure than the known error says.", "At Y and Ge, a coarser mesh of k-points may change the gradient by up to a quarter, or by 0.04 × 10²¹ V/m² where it is small.", "Where the asymmetry is near 1, Vzz's sign and axis say little."]}, "run_times": {"this_property": ["r²SCAN single point with electric field gradients (12 atoms, 840 k-points): 68 s on 4 vCPUs (Intel Xeon).", "r²SCAN single point with electric field gradients on a coarser k-mesh as a check (12 atoms, 400 k-points): 58 s on 4 vCPUs (Intel Xeon).", "r²SCAN single point (12 atoms, 400 k-points): 12 s on 16 vCPUs (AMD EPYC).", "Together these used 12 vCPU-minutes."]}}